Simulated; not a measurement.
{"formula": "Ca2Au6Ga", "space_group": "P-3m1", "property": "orbital make-up of the electronic states", "method": {"name": "r²SCAN, with Löwdin's projections of the states", "program": "our DFT code", "known_error": "In our tests on 61 crystals, our DFT code and VASP agreed within 0.05 eV on a centre and 1 point on a share nine times in ten, but another choice of orbitals often changes a share by 10 to 60% of itself, and typically moves a centre by 0.1 eV, or by 0.3 for an early metal's d and 0.7 for a metal's p."}, "notes": ["Our DFT code projects the states on free atoms' orbitals, made orthogonal by Löwdin's method, and our own script averages over energy, so counts and shares are approximate.", "A shell's centre is the mean energy of the middle 80% of its filled states, over all its element's atoms, and its marks are the means around their 10% and 90% points. Its count includes its share of the bonds, so a formally empty shell has one too.", "Energies are from the Fermi level, and states are counted down to −12 eV, or −17 for Ga 4s and Ga 4p. A shell may have gaps between its marks, so its centre is a mean and needn't be a level. Weight in a distant band can pull a mark far out, and the centre too.", "Densities of states are of both spins, and are converged to about 5%, except beside narrow peaks and in dips. Those at the Fermi level are averaged over about 0.1 eV, so beside a steep edge they take in its tail.", "The empty d shell of Ca is projected on for the shares, and not for the counts.", "The d shell of Ca is wide enough to take in part of the neighbours' states, so its weight at the Fermi level can be too high.", "These states are calculated without spin–orbit coupling, which would split Au 5d."], "caution": "Some of these results are doubtful; see the notes after them.", "structure": {"cell": {"a": 6.011, "c": 5.843}, "sites": [["Ca", "2d", "1/3", "2/3", 0.1599], ["Au", "6i", 0.1773, 0.8227, 0.6888], ["Ga", "1a", 0, 0, 0]], "relaxed_in": "r²SCAN", "starting_structure": "a calculated one from the Alexandria database"}, "values": {"filled_shells": {"Au 5d": {"electrons_per_atom": 9.8, "centre_eV": -4.65, "lower_mark_eV": -6.0, "upper_mark_eV": -3.1}, "Ga 4s": {"electrons_per_atom": 1.4, "centre_eV": -6.96, "lower_mark_eV": -9.0, "upper_mark_eV": -1.4}, "Ga 4p": {"electrons_per_atom": 2.8, "centre_eV": -3.53, "lower_mark_eV": -6.6, "upper_mark_eV": -0.6}}, "states_at_the_fermi_level_per_eV_per_atom": 0.4, "mean_states_per_eV_per_atom_in_ranges_from_the_fermi_level": {"−1.5 to 0 eV": 0.32, "−0.3 to 0 eV": 0.33, "0 to 0.3 eV": 0.36, "0 to 1.5 eV": 0.36}, "shares_at_the_fermi_level_percent": {"Ca 3d": 20, "Au 5d": 16, "Ga 4p": 11, "Ga 4s": 3, "the rest": 51}, "states_at_the_fermi_level_per_eV_per_atom_of_its_element": {"Ca 3d": 0.37, "Au 5d": 0.096, "Ga 4s": 0.099, "Ga 4p": 0.38}}, "ground_state": {"method": "r²SCAN", "program": "our DFT code", "energy_above_hull_meV_per_atom": 23, "magnetic_order": "none"}, "notes_on_the_results": {"notes": ["Within 1.5 eV of the Fermi level the density of states, per eV and atom and averaged over about 0.1 eV, is highest (0.49) at the upper end of that range. Within 1.5 eV of the Fermi level it is lowest (0.12) at −0.35 eV.", "The rest of the states lies in shells that aren't named, such as most elements' outer s, or in no orbital, as between the atoms. At the Fermi level it is so large that the named shells are a poor description. Most metals' empty p shells aren't projected on, so their neighbours' counts and shares take in part of that weight."]}, "run_times": {"this_property": ["Our DFT code, r²SCAN single point with density of states, 2 runs (9 atoms, 294 k-points, 1,859-point k-mesh for the density of states): 14 to 17 s each on 16 vCPUs (AMD EPYC).", "Of these, the runs added for the analysis of the shells (methods run: r²SCAN) used 3.7 vCPU-minutes.", "Of these, the runs added for the analysis of the Fermi level (methods run: r²SCAN) used 4.5 vCPU-minutes.", "A calculation may also rest on runs that weren't added for it."]}}